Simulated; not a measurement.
{"material": "amorphous SiO₂/largely crystalline HfO₂ with an oxide layer of Nb, at 10.9×10¹⁴ cations/cm²", "family": "thinner and thicker dipole layers between amorphous silica and largely crystalline hafnia", "design": {"dopant": "Nb", "codopant": null, "share": 50, "cations": 12}, "added_cations_1e14_per_cm2": {"Nb": 10.88}, "method": "Learned potentials made this structure. NEP89 quenched the two films, and PET-MAD relaxed them, and then, with every mass set to 25 u, melted the middle of the stack at 5000 K, held it at 3200 K for 4.5 ps, cooled it to 1400 K in 9 ps and then to 100 K, and relaxed it. r²SCAN at 500 eV (PAW, Γ point, dipole correction) then relaxed it for up to 12 steps, towards 0.12 eV/Å. Atoms tagged 0 stayed where the potentials put them, and those tagged 2 moved as one body. The undoped stacks' and crystalline oxides' values were calculated beforehand in the DFT code, with the same PAW files. A threshold shift is the vacuum step of a blank, which is the same stack with a layer of HfO₂, less this stack's. The blank's layer has as many cations as this one. What HSE06 adds to the blank is taken from a blank with eight. No cell was tested for whether bonds still join the silica to the hafnia.", "check_against_measurements": "At this dose the method failed its check. With La, Al and Y, mean shifts from the blank were 0.37 V off, where predicting no shift gives 0.29, though the three came out in the measured order. From the stack with no layer, which wasn't the check's zero, they were 0.20 V off. The measured values were interpolated or scaled from other doses, and the other elements and quantities are unchecked at this one. No measured shift was compared for Nb.", "limits": "There is no silicon channel, gate metal or fixed charge, and the layer was put at the interface by hand. The potentials have no explicit long-range electrostatics. PET-MAD's energies favour large dipoles more than r²SCAN's do, so it probably exaggerates differences between layers. The slab's free faces can set its gap. The melt's height is fixed by an assumed volume for each oxide, which the added thickness mostly repeats.", "note": "This is one small glass. Its step scatters from glass to glass by 0.6 to 1.2 V, depending on the layer, so only the mean of many is a prediction. A state's shares are as the DFT code divides it among the atoms, and another division would give other shares.", "zero_of_the_shifts": "The blank only adds HfO₂ to HfO₂, which should shift nothing, yet its vacuum step lies 0.41 ± 0.05 V from that of the stack with no layer, for an unknown cause. So the zero of these shifts is unsure by about that much, and those from the blank were mostly more negative than the measured ones.", "threshold_shift_of_all_cells_V": {"mean": -0.447, "standard_error": 0.063, "cells": 127, "mean_from_the_stack_with_no_layer": -0.03}, "r2SCAN": {"vacuum_step_hafnia_less_silica_eV": 0.06, "slab_gap_eV": 2.752, "highest_filled_state_shares": {"O": 0.96, "Si": 0.0, "Hf": 0.04, "Nb": 0.0}, "lowest_empty_state_shares": {"O": 0.3, "Si": 0.01, "Hf": 0.0, "Nb": 0.68}, "threshold_shift_V": -1.345, "largest_force_left_eV_per_angstrom": 0.193, "dopants": {"Nb": {"effective_coordination_number": 4.73, "oxygen_bond_angstrom": 1.918, "share_of_its_oxygens_on_Si": 0.17, "share_of_its_oxygens_on_Hf": 0.4}}, "Si_O_Si_bridges": 44, "oxygens_on_one_Si": 7, "O_O_bonds": 0}, "structure_from_the_learned_potentials": {"cell_angstrom": [10.5, 10.5, 32.0], "elements": "O O Si Si Si Si O Si O O O Si O O O O O O O O Si Si Si Si O O O O O O O Si O O O O O O Si O Si O O O Si Si Si Si O O Si Si Si O O O Si O O O O O O Si Si Si O O O O O O Hf O O O Hf O Hf O O Hf Hf O Hf O O O O Hf O Hf Hf O O O O O O O O O O O O O O O O Hf O O Hf Hf O Hf O O O O Hf Hf Hf O Hf Hf Hf Hf O O O O O O Hf O O O O Hf Hf O O Hf O Nb Nb O Nb O O Nb O O Nb O O O O Nb O O O O O Nb Nb O O O O Nb O O O Nb O O O Nb O Nb O O O O", "tags": "010000111110011101010010010000100010011011011011111011111011000100110000112111222221222122211122112221212111111212222112121212211211222112112121111111111111111111111111111111111111111111", "positions_angstrom": [[1.488, 1.186, 7.244], [3.752, 1.384, 10.342], [5.208, 3.607, 6.589], [2.001, 6.512, 8.809], [0.108, 1.765, 7.939], [2.524, 10.424, 7.019], [7.49, 3.676, 16.769], [9.902, 8.907, 12.238], [5.855, 7.565, 12.003], [2.084, 3.249, 11.128], [9.527, 9.406, 10.735], [10.142, 4.735, 8.239], [2.964, 9.984, 8.537], [7.017, 9.865, 11.151], [3.225, 6.738, 12.339], [10.325, 10.216, 13.055], [0.076, 7.246, 5.445], [8.564, 8.124, 12.795], [6.92, 10.474, 6.457], [10.208, 7.918, 17.127], [5.449, 0.636, 6.791], [6.545, 5.991, 6.73], [5.625, 9.242, 11.601], [3.738, 6.014, 6.453], [5.057, 3.62, 8.205], [6.513, 4.007, 10.507], [7.717, 6.801, 5.974], [5.443, 2.107, 6.112], [2.614, 6.814, 5.621], [1.752, 9.341, 6.087], [2.107, 7.245, 10.204], [5.653, 4.68, 9.268], [9.348, 0.839, 7.43], [1.266, 7.563, 7.813], [4.6, 9.384, 10.384], [9.539, 5.99, 7.418], [3.376, 6.123, 8.038], [2.194, 9.674, 14.275], [9.517, 2.611, 10.289], [9.103, 8.836, 6.56], [1.186, 0.349, 13.644], [0.249, 1.825, 9.534], [10.342, 3.314, 7.458], [2.031, 0.842, 12.314], [6.697, 4.371, 12.111], [9.23, 7.217, 6.374], [4.638, 6.234, 11.739], [2.951, 1.977, 11.618], [4.655, 5.682, 10.219], [9.223, 4.047, 9.487], [0.947, 3.894, 12.101], [4.172, 0.146, 9.416], [1.696, 6.835, 11.705], [10.046, 3.092, 11.755], [7.13, 3.178, 13.053], [9.255, 3.199, 14.829], [7.383, 7.07, 13.052], [7.96, 9.428, 8.654], [0.86, 5.47, 11.747], [8.408, 1.358, 10.234], [6.523, 4.466, 6.162], [3.907, 4.44, 6.026], [3.986, 0.092, 6.271], [8.244, 10.2, 10.127], [1.427, 7.761, 6.197], [8.323, 10.082, 7.228], [2.84, 8.553, 19.148], [0.716, 7.955, 12.298], [5.176, 6.732, 6.263], [1.083, 5.178, 8.849], [6.45, 5.825, 8.381], [5.37, 0.556, 8.41], [7.429, 1.684, 22.404], [0.531, 8.23, 20.653], [7.515, 4.178, 24.733], [2.418, 8.103, 22.25], [2.147, 9.784, 20.757], [9.352, 5.58, 22.874], [7.516, 7.959, 26.112], [0.52, 6.713, 24.53], [4.015, 4.184, 24.742], [5.766, 5.295, 25.016], [4.013, 7.962, 26.118], [5.712, 8.169, 22.775], [5.766, 0.051, 25.024], [0.515, 4.183, 24.742], [9.265, 1.414, 26.504], [9.154, 8.878, 19.186], [2.264, 1.418, 26.512], [4.015, 2.714, 26.136], [5.765, 1.416, 26.502], [0.642, 6.959, 22.417], [7.583, 6.79, 22.443], [7.445, 8.163, 20.988], [2.265, 9.111, 26.549], [2.265, 3.863, 26.555], [8.111, 0.661, 17.923], [2.226, 2.782, 22.744], [9.262, 3.859, 26.554], [0.518, 9.437, 24.732], [4.008, 1.465, 24.549], [3.99, 3.03, 20.964], [2.264, 6.668, 26.495], [9.267, 0.319, 22.914], [7.514, 1.461, 24.547], [0.338, 0.256, 17.92], [9.007, 3.241, 19.239], [5.642, 5.562, 22.801], [7.531, 5.211, 21.192], [5.687, 4.174, 21.181], [7.478, 0.118, 21.071], [4.003, 6.713, 24.532], [9.172, 9.43, 21.154], [0.517, 7.961, 26.117], [5.767, 9.106, 26.544], [2.265, 0.056, 25.03], [7.515, 9.433, 24.726], [2.027, 3.69, 19.102], [5.025, 9.895, 12.947], [4.013, 9.438, 24.732], [4.053, 6.937, 22.376], [0.515, 2.714, 26.136], [3.976, 1.582, 22.417], [9.266, 6.664, 26.484], [0.79, 1.837, 19.056], [9.265, 5.294, 25.016], [2.265, 5.301, 25.021], [2.26, 4.141, 21.241], [5.789, 0.292, 22.884], [5.768, 3.86, 26.555], [9.096, 2.86, 22.356], [2.116, 0.296, 22.719], [5.763, 6.666, 26.482], [0.517, 1.466, 24.549], [7.515, 2.712, 26.132], [0.555, 2.953, 20.868], [1.653, 6.394, 18.614], [9.264, 9.104, 26.542], [2.375, 5.557, 22.885], [9.393, 4.402, 20.935], [9.267, 0.05, 25.025], [0.202, 0.37, 20.78], [7.514, 6.707, 24.528], [0.403, 1.638, 22.455], [5.288, 5.079, 12.639], [5.89, 9.423, 21.267], [6.338, 0.188, 17.683], [5.424, 3.626, 15.058], [5.977, 7.905, 16.168], [7.398, 8.874, 16.791], [3.974, 2.549, 12.732], [3.75, 6.972, 19.045], [5.755, 1.906, 18.052], [5.109, 9.724, 16.297], [1.997, 4.75, 17.559], [6.878, 2.611, 20.586], [6.102, 4.534, 19.118], [6.948, 1.221, 15.453], [7.71, 5.675, 12.312], [7.174, 3.173, 18.623], [0.734, 5.1, 16.092], [2.387, 0.94, 19.655], [2.743, 3.588, 15.931], [9.524, 10.188, 15.475], [5.887, 9.806, 19.184], [10.34, 7.35, 18.901], [4.032, 9.74, 14.572], [4.823, 7.733, 20.529], [3.722, 5.628, 20.622], [0.643, 5.498, 21.029], [6.894, 7.044, 14.57], [9.465, 9.775, 17.147], [3.986, 1.12, 15.125], [4.13, 10.313, 21.191], [9.293, 5.952, 19.275], [3.845, 2.888, 14.631], [1.07, 1.507, 14.723], [3.689, 5.465, 17.63], [0.672, 2.822, 17.199], [0.506, 3.306, 15.394], [9.365, 8.042, 22.606], [7.326, 2.882, 15.059], [1.445, 3.792, 13.627], [5.255, 7.315, 17.731], [4.42, 7.95, 14.876], [5.732, 2.818, 22.778]]}, "structure_after_r2SCAN": {"cell_angstrom": [10.5, 10.5, 32.0], "elements": "O O Si Si Si Si O Si O O O Si O O O O O O O O Si Si Si Si O O O O O O O Si O O O O O O Si O Si O O O Si Si Si Si O O Si Si Si O O O Si O O O O O O Si Si Si O O O O O O Hf O O O Hf O Hf O O Hf Hf O Hf O O O O Hf O Hf Hf O O O O O O O O O O O O O O O O Hf O O Hf Hf O Hf O O O O Hf Hf Hf O Hf Hf Hf Hf O O O O O O Hf O O O O Hf Hf O O Hf O Nb Nb O Nb O O Nb O O Nb O O O O Nb O O O O O Nb Nb O O O O Nb O O O Nb O O O Nb O Nb O O O O", "tags": "010000111110011101010010010000100010011011011011111011111011000100110000112111222221222122211122112221212111111212222112121212211211222112112121111111111111111111111111111111111111111111", "positions_angstrom": [[1.488, 1.186, 7.244], [3.758, 1.441, 10.269], [5.208, 3.607, 6.589], [2.001, 6.512, 8.809], [0.108, 1.765, 7.939], [2.524, 10.424, 7.019], [7.591, 2.953, 16.693], [9.907, 8.857, 12.231], [5.869, 7.462, 11.934], [2.0, 3.107, 11.333], [9.532, 9.414, 10.743], [10.142, 4.735, 8.239], [2.964, 9.984, 8.537], [7.018, 9.799, 11.153], [3.224, 6.621, 12.328], [10.376, 10.148, 13.068], [0.076, 7.246, 5.445], [8.57, 8.031, 12.717], [6.92, 10.474, 6.457], [10.338, 7.332, 17.058], [5.449, 0.636, 6.791], [6.545, 5.991, 6.73], [5.634, 9.157, 11.601], [3.738, 6.014, 6.453], [5.057, 3.62, 8.205], [6.508, 3.938, 10.461], [7.717, 6.801, 5.974], [5.443, 2.107, 6.112], [2.614, 6.814, 5.621], [1.752, 9.341, 6.087], [2.134, 7.24, 10.199], [5.653, 4.68, 9.268], [9.348, 0.839, 7.43], [1.266, 7.563, 7.813], [4.595, 9.403, 10.408], [9.539, 5.99, 7.418], [3.376, 6.123, 8.038], [2.279, 9.421, 14.105], [9.442, 2.6, 10.242], [9.103, 8.836, 6.56], [1.362, 0.141, 13.46], [0.212, 1.829, 9.532], [10.342, 3.314, 7.458], [2.085, 0.495, 12.025], [6.725, 4.255, 12.072], [9.23, 7.217, 6.374], [4.653, 6.138, 11.753], [2.916, 1.815, 11.606], [4.641, 5.626, 10.218], [9.183, 4.045, 9.442], [0.795, 3.866, 12.124], [4.172, 0.146, 9.416], [1.704, 6.769, 11.681], [9.913, 3.088, 11.705], [7.186, 3.045, 12.974], [9.346, 2.439, 14.78], [7.442, 6.923, 12.949], [7.96, 9.428, 8.654], [0.876, 5.404, 11.619], [8.354, 1.334, 10.187], [6.523, 4.466, 6.162], [3.907, 4.44, 6.026], [3.986, 0.092, 6.271], [8.234, 10.175, 10.134], [1.427, 7.761, 6.197], [8.323, 10.082, 7.228], [2.924, 7.893, 19.089], [0.701, 7.876, 12.258], [5.176, 6.732, 6.263], [1.083, 5.178, 8.849], [6.45, 5.825, 8.381], [5.37, 0.556, 8.41], [7.554, 0.962, 22.35], [0.611, 7.535, 20.58], [7.614, 3.435, 24.667], [2.508, 7.372, 22.167], [2.227, 9.109, 20.692], [9.459, 4.85, 22.802], [7.614, 7.216, 26.046], [0.619, 5.969, 24.465], [4.114, 3.441, 24.677], [5.865, 4.552, 24.95], [4.112, 7.219, 26.052], [5.805, 7.446, 22.739], [5.864, -0.693, 24.959], [0.614, 3.44, 24.676], [9.364, 0.67, 26.439], [9.238, 8.238, 19.106], [2.363, 0.675, 26.446], [4.114, 1.971, 26.07], [5.864, 0.672, 26.437], [0.737, 6.244, 22.359], [7.681, 6.075, 22.381], [7.532, 7.463, 20.939], [2.364, 8.367, 26.483], [2.364, 3.119, 26.49], [8.139, 0.098, 17.868], [2.338, 2.049, 22.698], [9.36, 3.115, 26.488], [0.617, 8.694, 24.667], [4.106, 0.722, 24.483], [4.104, 2.333, 20.912], [2.362, 5.925, 26.43], [9.366, -0.41, 22.844], [7.612, 0.717, 24.481], [0.336, -0.287, 17.781], [9.208, 2.553, 19.125], [5.741, 4.828, 22.715], [7.651, 4.503, 21.13], [5.823, 3.448, 21.102], [7.565, -0.588, 21.012], [4.102, 5.97, 24.466], [9.26, 8.73, 21.095], [0.616, 7.217, 26.051], [5.866, 8.363, 26.478], [2.364, -0.687, 24.964], [7.614, 8.69, 24.66], [2.136, 3.049, 19.111], [5.07, 9.707, 13.001], [4.112, 8.694, 24.667], [4.143, 6.214, 22.329], [0.614, 1.97, 26.071], [4.081, 0.877, 22.362], [9.365, 5.92, 26.418], [0.9, 1.223, 18.958], [9.364, 4.551, 24.95], [2.364, 4.557, 24.955], [2.374, 3.438, 21.22], [5.896, -0.44, 22.828], [5.867, 3.117, 26.489], [9.212, 2.138, 22.293], [2.201, -0.435, 22.646], [5.862, 5.923, 26.417], [0.616, 0.722, 24.484], [7.614, 1.968, 26.067], [0.674, 2.253, 20.83], [1.755, 5.737, 18.587], [9.363, 8.36, 26.476], [2.471, 4.836, 22.832], [9.515, 3.694, 20.892], [9.366, -0.693, 24.96], [0.294, -0.329, 20.708], [7.612, 5.964, 24.463], [0.508, 0.915, 22.394], [5.323, 4.966, 12.616], [5.976, 8.717, 21.258], [6.371, -0.44, 17.746], [5.483, 3.132, 15.031], [5.984, 7.401, 16.108], [7.43, 8.262, 16.817], [3.923, 2.245, 12.803], [3.829, 6.305, 19.026], [5.787, 1.272, 18.038], [5.195, 9.211, 16.299], [2.088, 4.088, 17.571], [7.063, 1.903, 20.506], [6.287, 3.825, 19.042], [6.951, 0.69, 15.063], [7.755, 5.557, 12.167], [7.345, 2.453, 18.552], [0.547, 4.548, 16.348], [2.45, 0.24, 19.533], [2.75, 3.465, 15.677], [9.5, 9.482, 15.384], [5.934, 9.116, 19.196], [10.43, 6.704, 18.825], [4.083, 9.378, 14.597], [4.911, 7.042, 20.491], [3.813, 4.94, 20.578], [0.747, 4.791, 20.972], [6.945, 6.765, 14.442], [9.502, 9.141, 17.078], [4.028, 0.666, 15.354], [4.212, 9.638, 21.141], [9.391, 5.309, 19.213], [3.878, 2.396, 14.711], [1.548, 1.425, 14.398], [3.812, 4.732, 17.728], [1.059, 2.211, 17.059], [0.51, 2.962, 15.354], [9.462, 7.316, 22.537], [7.384, 2.358, 14.912], [0.962, 3.926, 13.693], [5.235, 6.718, 17.611], [4.426, 7.563, 14.78], [5.859, 2.089, 22.691]]}, "run_times": ["melt and quench of 2 cells with the learned potential PET-MAD, 64 runs (186 atoms): 3,165 to 6,610 s each on 4 vCPUs (AMD EPYC, Intel Xeon).", "r²SCAN relaxation, 128 runs (186 atoms): 113 to 1,153 s each on 16 vCPUs (AMD EPYC, Intel Xeon).", "HSE06 single point, 4 runs (186 atoms): 591 to 1,228 s each on 16 vCPUs (AMD EPYC, Intel Xeon)."]}